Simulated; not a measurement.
{"material": "amorphous Si₀.₇Zr₀.₃O₂ on GaN", "family": "amorphous insulators on GaN and silicon carbide", "design": {"channel": "GaN", "host": "Si", "guest": "Zr", "share": 0.3, "nitrogen": 0}, "what": "one periodic stack of amorphous Si₀.₇Zr₀.₃O₂ and GaN(0001), with two interfaces", "formula": "Ga120Zr12H18N120O89Si28", "method": "Quenched from the melt with the learned potential PET-MAD, and partly relaxed in r²SCAN with the channel's inner planes held. The barriers use this stack's line-up, HSE06 edges for the channel, and dielectric-dependent PBE0 edges for the vibrating glass. The channel is two mirrored halves, whose backs are capped with hydrogen and face each other across a gap.", "check_against_measurements": {"summary": "Barriers for holes were compared with 18 photoemission values from three groups, mostly of simple oxides on GaN. A change of insulator within one group's values was 0.63 eV off, against 1.03 eV for predicting no change, but among the metal oxides alone it was hardly better than predicting no change. Barriers for electrons failed the same check (1.6 eV off, no better than no change), and oxynitrides, the interface's own dipole and the other properties are unchecked.", "properties": {"barrier for holes": {"bar": "missed, with an error in a change of 0.63 eV, where 0.5 was allowed and predicting no change gives 1.03", "least_change_taken_as_resolved": "0.65 eV"}}, "failed": {"barrier for electrons": "an error in a change of 1.63 eV, against a bar of 0.50 and 1.60 for predicting no change"}}, "known_limit": "Against 12 measured cases on GaN and SiC, ten of this method's conduction edges were within about 0.8 eV, as often high as low. MgO's was about 3 eV too low, and that of an oxide of Al and Ti 1.5 eV too high. So a change in the barrier for electrons between insulators was no better than predicting none.", "caveats": ["By our own rule, a cell is partly crystallised if its cations' strongest Bragg peak is over half a perfect crystal's. Glassy ones have 0.15 to 0.4 of it, and some lie between.", "The hybrid's gaps of these glasses can miss those of real films by about 2 eV either way. Silica's is 9.9 eV against a measured 8.9 (Afanas'ev and Stesmans, 2000), and MgO's barriers on GaN are 2.3 eV for holes and 0.1 for electrons, against a measured 1.2 and 2.8 (Supardan and colleagues, 2019)."], "against_photoemission": "This very pair wasn't compared. In the check's SiO₂ on GaN, the barrier for holes is within 0.1 eV of the median of 2 series of measurements (whose values span 1.2 eV). This design may miss by another amount.", "quench_ps": 13.8, "partly_crystallised": false, "strongest_bragg_peak_of_the_cations": 0.188, "barriers_ev": {"electrons": 3.266, "holes": 1.771}, "r2scan_gap_at_one_k_point_ev": 2.295, "largest_force_left_ev_angstrom": 0.058, "structure_from_learned_potential": {"lattice_angstrom": [[9.567, 5.524, 0.0], [-9.567, 5.524, 0.0], [0.0, 0.0, 47.9]], "sites_fractional": [["Ga", 0.9981, 0.4985, 0.5797], ["Ga", 0.1751, 0.8421, 0.5858], ["Ga", 0.006, 0.0058, 0.5862], ["Ga", 0.1671, 0.3314, 0.5872], ["Ga", 0.3348, 0.6664, 0.585], ["Ga", 0.3364, 0.1727, 0.583], ["Ga", 0.4994, 0.5012, 0.5869], ["Ga", 0.6634, 0.8297, 0.5895], ["Ga", 0.5025, 0.0023, 0.5826], ["Ga", 0.6671, 0.3302, 0.5859], ["Ga", 0.8456, 0.6695, 0.589], ["Ga", 0.8339, 0.1653, 0.5847], ["N", 0.1673, 0.6684, 0.5737], ["N", 0.3366, 0.0039, 0.5706], ["N", 0.1677, 0.1707, 0.5707], ["N", 0.3303, 0.4993, 0.5723], ["N", 0.5003, 0.8307, 0.5722], ["N", 0.5068, 0.3404, 0.5723], ["N", 0.6749, 0.6677, 0.5751], ["N", 0.8314, 0.9953, 0.574], ["N", 0.6712, 0.1685, 0.5702], ["N", 0.8328, 0.5007, 0.5725], ["N", 0.0057, 0.8365, 0.5733], ["N", 0.9997, 0.333, 0.5718], ["Ga", 0.1684, 0.6685, 0.5311], ["Ga", 0.3337, 0.0007, 0.5306], ["Ga", 0.1662, 0.1671, 0.5311], ["Ga", 0.3326, 0.499, 0.5318], ["Ga", 0.5012, 0.8329, 0.5315], ["Ga", 0.5013, 0.335, 0.5316], ["Ga", 0.6683, 0.6672, 0.5332], ["Ga", 0.8324, 0.9982, 0.5325], ["Ga", 0.6677, 0.1675, 0.5307], ["Ga", 0.8312, 0.5003, 0.5313], ["Ga", 0.0003, 0.8337, 0.5323], ["Ga", 0.0002, 0.3316, 0.5309], ["N", 0.0, 0.5, 0.5182], ["N", 0.1667, 0.8333, 0.5182], ["N", 0.0, 0.0, 0.5182], ["N", 0.1667, 0.3333, 0.5182], ["N", 0.3333, 0.6667, 0.5182], ["N", 0.3333, 0.1667, 0.5182], ["N", 0.5, 0.5, 0.5182], ["N", 0.6667, 0.8333, 0.5182], ["N", 0.5, 0.0, 0.5182], ["N", 0.6667, 0.3333, 0.5182], ["N", 0.8333, 0.6667, 0.5182], ["N", 0.8333, 0.1667, 0.5182], ["Ga", 0.0, 0.5, 0.4773], ["Ga", 0.1667, 0.8333, 0.4773], ["Ga", 0.0, 0.0, 0.4773], ["Ga", 0.1667, 0.3333, 0.4773], ["Ga", 0.3333, 0.6667, 0.4773], ["Ga", 0.3333, 0.1667, 0.4773], ["Ga", 0.5, 0.5, 0.4773], ["Ga", 0.6667, 0.8333, 0.4773], ["Ga", 0.5, 0.0, 0.4773], ["Ga", 0.6667, 0.3333, 0.4773], ["Ga", 0.8333, 0.6667, 0.4773], ["Ga", 0.8333, 0.1667, 0.4773], ["N", 0.1667, 0.6667, 0.4639], ["N", 0.3333, 1.0, 0.4639], ["N", 0.1667, 0.1667, 0.4639], ["N", 0.3333, 0.5, 0.4639], ["N", 0.5, 0.8333, 0.4639], ["N", 0.5, 0.3333, 0.4639], ["N", 0.6667, 0.6667, 0.4639], ["N", 0.8333, 1.0, 0.4639], ["N", 0.6667, 0.1667, 0.4639], ["N", 0.8333, 0.5, 0.4639], ["N", 0.0, 0.8333, 0.4639], ["N", 1.0, 0.3333, 0.4639], ["Ga", 0.1667, 0.6667, 0.4231], ["Ga", 0.3333, 1.0, 0.4231], ["Ga", 0.1667, 0.1667, 0.4231], ["Ga", 0.3333, 0.5, 0.4231], ["Ga", 0.5, 0.8333, 0.4231], ["Ga", 0.5, 0.3333, 0.4231], ["Ga", 0.6667, 0.6667, 0.4231], ["Ga", 0.8333, 1.0, 0.4231], ["Ga", 0.6667, 0.1667, 0.4231], ["Ga", 0.8333, 0.5, 0.4231], ["Ga", 0.0, 0.8333, 0.4231], ["Ga", 1.0, 0.3333, 0.4231], ["N", 0.0, 0.5, 0.4097], ["N", 0.1667, 0.8333, 0.4097], ["N", 0.0, 0.0, 0.4097], ["N", 0.1667, 0.3333, 0.4097], ["N", 0.3333, 0.6667, 0.4097], ["N", 0.3333, 0.1667, 0.4097], ["N", 0.5, 0.5, 0.4097], ["N", 0.6667, 0.8333, 0.4097], ["N", 0.5, 0.0, 0.4097], ["N", 0.6667, 0.3333, 0.4097], ["N", 0.8333, 0.6667, 0.4097], ["N", 0.8333, 0.1667, 0.4097], ["Ga", 0.0, 0.5, 0.3689], ["Ga", 0.1667, 0.8333, 0.3689], ["Ga", 0.0, 0.0, 0.3689], ["Ga", 0.1667, 0.3333, 0.3689], ["Ga", 0.3333, 0.6667, 0.3689], ["Ga", 0.3333, 0.1667, 0.3689], ["Ga", 0.5, 0.5, 0.3689], ["Ga", 0.6667, 0.8333, 0.3689], ["Ga", 0.5, 0.0, 0.3689], ["Ga", 0.6667, 0.3333, 0.3689], ["Ga", 0.8333, 0.6667, 0.3689], ["Ga", 0.8333, 0.1667, 0.3689], ["N", 0.1667, 0.6667, 0.3555], ["N", 0.3333, 1.0, 0.3555], ["N", 0.1667, 0.1667, 0.3555], ["N", 0.3333, 0.5, 0.3555], ["N", 0.5, 0.8333, 0.3555], ["N", 0.5, 0.3333, 0.3555], ["N", 0.6667, 0.6667, 0.3555], ["N", 0.8333, 1.0, 0.3555], ["N", 0.6667, 0.1667, 0.3555], ["N", 0.8333, 0.5, 0.3555], ["N", 0.0, 0.8333, 0.3555], ["N", 1.0, 0.3333, 0.3555], ["H", 0.3333, 1.0, 0.3342], ["H", 0.1667, 0.1667, 0.3342], ["H", 0.3333, 0.5, 0.3342], ["H", 0.5, 0.8333, 0.3342], ["H", 0.6667, 0.6667, 0.3342], ["H", 0.6667, 0.1667, 0.3342], ["H", 0.8333, 0.5, 0.3342], ["H", 0.0, 0.8333, 0.3342], ["H", 1.0, 0.3333, 0.3342], ["Ga", 0.0077, 0.5046, 0.0001], ["Ga", 0.1626, 0.83, 0.9981], ["Ga", 0.9963, 0.9967, 0.0013], ["Ga", 0.1809, 0.3339, 0.0021], ["Ga", 0.3317, 0.6608, 0.0011], ["Ga", 0.3298, 0.1763, 0.0007], ["Ga", 0.51, 0.5111, 0.9999], ["Ga", 0.6706, 0.8428, 0.9989], ["Ga", 0.4984, 0.0063, 0.9968], ["Ga", 0.6751, 0.3389, 0.9977], ["Ga", 0.8355, 0.6698, 0.0052], ["Ga", 0.837, 0.1723, 0.9996], ["N", 0.1699, 0.6695, 0.0137], ["N", 0.3288, 0.0038, 0.011], ["N", 0.16, 0.1609, 0.0157], ["N", 0.3413, 0.4991, 0.0155], ["N", 0.4979, 0.8366, 0.011], ["N", 0.5076, 0.339, 0.0114], ["N", 0.668, 0.6772, 0.0151], ["N", 0.8347, 0.0069, 0.014], ["N", 0.6668, 0.1691, 0.0123], ["N", 0.8389, 0.4992, 0.0141], ["N", 0.0048, 0.8361, 0.0147], ["N", 0.0116, 0.3386, 0.0124], ["Ga", 0.1667, 0.6671, 0.0542], ["Ga", 0.3325, 1.0, 0.053], ["Ga", 0.1655, 0.1655, 0.0554], ["Ga", 0.3345, 0.4998, 0.0552], ["Ga", 0.5003, 0.8344, 0.053], ["Ga", 0.502, 0.3346, 0.0534], ["Ga", 0.6657, 0.6683, 0.0549], ["Ga", 0.8334, 0.0009, 0.0543], ["Ga", 0.6663, 0.1668, 0.0533], ["Ga", 0.8337, 0.4984, 0.0545], ["Ga", 0.002, 0.8347, 0.0548], ["Ga", 0.0015, 0.3339, 0.0538], ["N", 0.0, 0.5, 0.0676], ["N", 0.1667, 0.8333, 0.0676], ["N", 0.0, 0.0, 0.0676], ["N", 0.1667, 0.3333, 0.0676], ["N", 0.3333, 0.6667, 0.0676], ["N", 0.3333, 0.1667, 0.0676], ["N", 0.5, 0.5, 0.0676], ["N", 0.6667, 0.8333, 0.0676], ["N", 0.5, 0.0, 0.0676], ["N", 0.6667, 0.3333, 0.0676], ["N", 0.8333, 0.6667, 0.0676], ["N", 0.8333, 0.1667, 0.0676], ["Ga", 0.0, 0.5, 0.1084], ["Ga", 0.1667, 0.8333, 0.1084], ["Ga", 0.0, 0.0, 0.1084], ["Ga", 0.1667, 0.3333, 0.1084], ["Ga", 0.3333, 0.6667, 0.1084], ["Ga", 0.3333, 0.1667, 0.1084], ["Ga", 0.5, 0.5, 0.1084], ["Ga", 0.6667, 0.8333, 0.1084], ["Ga", 0.5, 0.0, 0.1084], ["Ga", 0.6667, 0.3333, 0.1084], ["Ga", 0.8333, 0.6667, 0.1084], ["Ga", 0.8333, 0.1667, 0.1084], ["N", 0.1667, 0.6667, 0.1218], ["N", 0.3333, 1.0, 0.1218], ["N", 0.1667, 0.1667, 0.1218], ["N", 0.3333, 0.5, 0.1218], ["N", 0.5, 0.8333, 0.1218], ["N", 0.5, 0.3333, 0.1218], ["N", 0.6667, 0.6667, 0.1218], ["N", 0.8333, 1.0, 0.1218], ["N", 0.6667, 0.1667, 0.1218], ["N", 0.8333, 0.5, 0.1218], ["N", 0.0, 0.8333, 0.1218], ["N", 1.0, 0.3333, 0.1218], ["Ga", 0.1667, 0.6667, 0.1627], ["Ga", 0.3333, 1.0, 0.1627], ["Ga", 0.1667, 0.1667, 0.1627], ["Ga", 0.3333, 0.5, 0.1627], ["Ga", 0.5, 0.8333, 0.1627], ["Ga", 0.5, 0.3333, 0.1627], ["Ga", 0.6667, 0.6667, 0.1627], ["Ga", 0.8333, 1.0, 0.1627], ["Ga", 0.6667, 0.1667, 0.1627], ["Ga", 0.8333, 0.5, 0.1627], ["Ga", 0.0, 0.8333, 0.1627], ["Ga", 1.0, 0.3333, 0.1627], ["N", 0.0, 0.5, 0.176], ["N", 0.1667, 0.8333, 0.176], ["N", 0.0, 0.0, 0.176], ["N", 0.1667, 0.3333, 0.176], ["N", 0.3333, 0.6667, 0.176], ["N", 0.3333, 0.1667, 0.176], ["N", 0.5, 0.5, 0.176], ["N", 0.6667, 0.8333, 0.176], ["N", 0.5, 0.0, 0.176], ["N", 0.6667, 0.3333, 0.176], ["N", 0.8333, 0.6667, 0.176], ["N", 0.8333, 0.1667, 0.176], ["Ga", 0.0, 0.5, 0.2169], ["Ga", 0.1667, 0.8333, 0.2169], ["Ga", 0.0, 0.0, 0.2169], ["Ga", 0.1667, 0.3333, 0.2169], ["Ga", 0.3333, 0.6667, 0.2169], ["Ga", 0.3333, 0.1667, 0.2169], ["Ga", 0.5, 0.5, 0.2169], ["Ga", 0.6667, 0.8333, 0.2169], ["Ga", 0.5, 0.0, 0.2169], ["Ga", 0.6667, 0.3333, 0.2169], ["Ga", 0.8333, 0.6667, 0.2169], ["Ga", 0.8333, 0.1667, 0.2169], ["N", 0.1667, 0.6667, 0.2302], ["N", 0.3333, 1.0, 0.2302], ["N", 0.1667, 0.1667, 0.2302], ["N", 0.3333, 0.5, 0.2302], ["N", 0.5, 0.8333, 0.2302], ["N", 0.5, 0.3333, 0.2302], ["N", 0.6667, 0.6667, 0.2302], ["N", 0.8333, 1.0, 0.2302], ["N", 0.6667, 0.1667, 0.2302], ["N", 0.8333, 0.5, 0.2302], ["N", 0.0, 0.8333, 0.2302], ["N", 1.0, 0.3333, 0.2302], ["H", 0.3333, 1.0, 0.2515], ["H", 0.1667, 0.1667, 0.2515], ["H", 0.3333, 0.5, 0.2515], ["H", 0.5, 0.8333, 0.2515], ["H", 0.6667, 0.6667, 0.2515], ["H", 0.6667, 0.1667, 0.2515], ["H", 0.8333, 0.5, 0.2515], ["H", 0.0, 0.8333, 0.2515], ["H", 1.0, 0.3333, 0.2515], ["O", 0.7103, 0.1649, 0.8525], ["O", 0.0612, 0.2081, 0.8749], ["O", 0.2798, 0.5708, 0.9671], ["Zr", 0.214, 0.1751, 0.7154], ["Zr", 0.6152, 0.832, 0.9056], ["Si", 0.0226, 0.099, 0.9002], ["Si", 0.5781, 0.0745, 0.8325], ["O", 0.4812, 0.0357, 0.96], ["O", 0.0326, 0.5254, 0.7155], ["O", 0.9669, 0.3305, 0.6747], ["Zr", 0.1555, 0.3305, 0.7817], ["Si", 0.4935, 0.3199, 0.896], ["O", 0.6151, 0.7878, 0.6269], ["Si", 0.4319, 0.3385, 0.7782], ["O", 0.2401, 0.8764, 0.6235], ["O", 0.3419, 0.6856, 0.6268], ["O", 0.1016, 0.178, 0.751], ["Si", 0.2786, 0.7782, 0.6436], ["Si", 0.1708, 0.5728, 0.7347], ["O", 0.7704, 0.3211, 0.7074], ["O", 0.8348, 0.3788, 0.7826], ["O", 0.1661, 0.6687, 0.9139], ["O", 0.2567, 0.0201, 0.7193], ["O", 0.6309, 0.1258, 0.801], ["O", 0.284, 0.2696, 0.9709], ["Zr", 0.3952, 0.0575, 0.7468], ["O", 0.7159, 0.3669, 0.9583], ["O", 0.0224, 0.6909, 0.7804], ["O", 0.9946, 0.5012, 0.9585], ["O", 0.3565, 0.4307, 0.7731], ["O", 0.1154, 0.3125, 0.6232], ["O", 0.7674, 0.7888, 0.9243], ["Si", 0.188, 0.769, 0.7798], ["O", 0.6884, 0.3037, 0.6228], ["Si", 0.7363, 0.5981, 0.8446], ["Si", 0.669, 0.1554, 0.6326], ["O", 0.4019, 0.2372, 0.9253], ["O", 0.4042, 0.6411, 0.8266], ["O", 0.2775, 0.9403, 0.7769], ["O", 0.5216, 0.0527, 0.71], ["O", 0.0141, 0.4071, 0.8615], ["O", 0.3923, 0.8635, 0.6678], ["Si", 0.4467, 0.5788, 0.8533], ["Si", 0.3924, 0.5672, 0.9461], ["O", 0.7537, 0.838, 0.7481], ["Si", 0.9102, 0.89, 0.6852], ["O", 0.8561, 0.3409, 0.9143], ["O", 0.1536, 0.1617, 0.6731], ["O", 0.5898, 0.2467, 0.8949], ["Si", 0.7086, 0.6993, 0.7286], ["Zr", 0.4783, 0.0652, 0.9201], ["Si", 0.8422, 0.9335, 0.9446], ["O", 0.3262, 0.2318, 0.8027], ["O", 0.1244, 0.4582, 0.7595], ["O", 0.9943, 0.9918, 0.7126], ["O", 0.1249, 0.6731, 0.6557], ["O", 0.7053, 0.9084, 0.9619], ["O", 0.2915, 0.4563, 0.8642], ["O", 0.4521, 0.6188, 0.6718], ["O", 0.8547, 0.2244, 0.9629], ["Zr", 0.2087, 0.0551, 0.6456], ["Zr", 0.8842, 0.0367, 0.7433], ["O", 0.8149, 0.1549, 0.6242], ["O", 0.9186, 0.6244, 0.9223], ["Si", 0.3646, 0.7622, 0.8322], ["O", 0.9146, 0.6608, 0.6241], ["O", 0.5199, 0.5556, 0.9619], ["O", 0.7671, 0.4808, 0.8583], ["Zr", 0.2964, 0.1363, 0.8388], ["O", 0.7844, 0.0907, 0.7167], ["Si", 0.7536, 0.2143, 0.779], ["Zr", 0.9927, 0.1862, 0.6521], ["Zr", 0.8098, 0.5476, 0.779], ["Si", 0.2841, 0.2746, 0.937], ["O", 0.3347, 0.3776, 0.7049], ["O", 0.7776, 0.7517, 0.6976], ["O", 0.5935, 0.9947, 0.905], ["O", 0.805, 0.6578, 0.9691], ["O", 0.5423, 0.6162, 0.723], ["O", 0.6371, 0.1206, 0.6657], ["Si", 0.9745, 0.6726, 0.6553], ["Zr", 0.7338, 0.5919, 0.9335], ["O", 0.3365, 0.1868, 0.6201], ["O", 0.8731, 0.0418, 0.9175], ["O", 0.5141, 0.9069, 0.8325], ["O", 0.4566, 0.5145, 0.6231], ["O", 0.2929, 0.5863, 0.7144], ["O", 0.8716, 0.9843, 0.6662], ["Si", 0.2119, 0.7766, 0.8873], ["O", 0.8619, 0.1557, 0.7743], ["O", 0.5821, 0.4813, 0.904], ["O", 0.2565, 0.7433, 0.8077], ["O", 0.3131, 0.4266, 0.9272], ["O", 0.5658, 0.5381, 0.8456], ["O", 0.0048, 0.8274, 0.6688], ["O", 0.235, 0.7242, 0.7503], ["O", 0.4601, 0.7091, 0.9287], ["Si", 0.9198, 0.428, 0.6917], ["O", 0.6446, 0.1668, 0.7511], ["O", 0.5928, 0.4057, 0.7835], ["O", 0.3777, 0.2636, 0.8715], ["O", 0.0378, 0.0274, 0.6234], ["O", 0.4435, 0.0923, 0.8385], ["O", 0.3917, 0.2351, 0.7499], ["O", 0.7656, 0.6076, 0.7431], ["Si", 0.6911, 0.1633, 0.7183], ["O", 0.0163, 0.958, 0.8899], ["Zr", 0.815, 0.3437, 0.8735], ["Si", 0.1243, 0.3536, 0.856], ["Si", 0.4059, 0.5455, 0.7031], ["O", 0.5322, 0.7106, 0.8741], ["O", 0.1224, 0.3132, 0.8231], ["Si", 0.0586, 0.6534, 0.9389], ["O", 0.2935, 0.7433, 0.863], ["O", 0.8368, 0.7507, 0.8601], ["O", 0.1301, 0.7776, 0.9612], ["O", 0.883, 0.5329, 0.6739], ["O", 0.3756, 0.0893, 0.6698], ["O", 0.0726, 0.7619, 0.873], ["O", 0.1381, 0.1645, 0.9242], ["O", 0.5339, 0.0213, 0.6196], ["Si", 0.4745, 0.0286, 0.6763], ["Si", 0.4787, 0.6516, 0.6389], ["O", 0.7873, 0.6301, 0.813], ["Si", 0.005, 0.8567, 0.8644], ["Si", 0.8484, 0.3486, 0.9473], ["O", 0.1058, 0.9664, 0.8404], ["O", 0.9757, 0.9737, 0.9633], ["O", 0.307, 0.9331, 0.8998]]}, "structure_after_r2scan": {"lattice_angstrom": [[9.567, 5.524, 0.0], [-9.567, 5.524, 0.0], [0.0, 0.0, 47.9]], "sites_fractional": [["Ga", 0.9976, 0.498, 0.5803], ["Ga", 0.1741, 0.8409, 0.5858], ["Ga", 0.0053, 0.0045, 0.5862], ["Ga", 0.1662, 0.3306, 0.5873], ["Ga", 0.3346, 0.6659, 0.5852], ["Ga", 0.3357, 0.1718, 0.5832], ["Ga", 0.4987, 0.5004, 0.5871], ["Ga", 0.6624, 0.8284, 0.5896], ["Ga", 0.5018, 0.0017, 0.5828], ["Ga", 0.667, 0.3299, 0.5858], ["Ga", 0.8449, 0.6686, 0.5888], ["Ga", 0.833, 0.1645, 0.5849], ["N", 0.1673, 0.6678, 0.5737], ["N", 0.3359, 0.0032, 0.5707], ["N", 0.1672, 0.1701, 0.5708], ["N", 0.33, 0.499, 0.5724], ["N", 0.4998, 0.8303, 0.5723], ["N", 0.5062, 0.3398, 0.5724], ["N", 0.6741, 0.667, 0.575], ["N", 0.8306, 0.9947, 0.5741], ["N", 0.6706, 0.1678, 0.5702], ["N", 0.8325, 0.5, 0.5724], ["N", 0.0052, 0.8354, 0.5732], ["N", 0.9989, 0.3324, 0.572], ["Ga", 0.1682, 0.6683, 0.5312], ["Ga", 0.3337, 0.0008, 0.5308], ["Ga", 0.1663, 0.1672, 0.5312], ["Ga", 0.3325, 0.499, 0.5319], ["Ga", 0.5011, 0.833, 0.5317], ["Ga", 0.5012, 0.335, 0.5317], ["Ga", 0.6681, 0.6671, 0.5333], ["Ga", 0.8323, 0.9981, 0.5326], ["Ga", 0.6676, 0.1673, 0.5307], ["Ga", 0.8313, 0.5001, 0.5313], ["Ga", 0.0003, 0.8337, 0.5323], ["Ga", 0.0001, 0.3317, 0.5311], ["N", 0.0, 0.5, 0.5182], ["N", 0.1667, 0.8333, 0.5182], ["N", 0.0, 0.0, 0.5182], ["N", 0.1667, 0.3333, 0.5182], ["N", 0.3333, 0.6667, 0.5182], ["N", 0.3333, 0.1667, 0.5182], ["N", 0.5, 0.5, 0.5182], ["N", 0.6667, 0.8333, 0.5182], ["N", 0.5, 0.0, 0.5182], ["N", 0.6667, 0.3333, 0.5182], ["N", 0.8333, 0.6667, 0.5182], ["N", 0.8333, 0.1667, 0.5182], ["Ga", 0.0, 0.5, 0.4773], ["Ga", 0.1667, 0.8333, 0.4773], ["Ga", 0.0, 0.0, 0.4773], ["Ga", 0.1667, 0.3333, 0.4773], ["Ga", 0.3333, 0.6667, 0.4773], ["Ga", 0.3333, 0.1667, 0.4773], ["Ga", 0.5, 0.5, 0.4773], ["Ga", 0.6667, 0.8333, 0.4773], ["Ga", 0.5, 0.0, 0.4773], ["Ga", 0.6667, 0.3333, 0.4773], ["Ga", 0.8333, 0.6667, 0.4773], ["Ga", 0.8333, 0.1667, 0.4773], ["N", 0.1667, 0.6667, 0.4639], ["N", 0.3333, 1.0, 0.4639], ["N", 0.1667, 0.1667, 0.4639], ["N", 0.3333, 0.5, 0.4639], ["N", 0.5, 0.8333, 0.4639], ["N", 0.5, 0.3333, 0.4639], ["N", 0.6667, 0.6667, 0.4639], ["N", 0.8333, 1.0, 0.4639], ["N", 0.6667, 0.1667, 0.4639], ["N", 0.8333, 0.5, 0.4639], ["N", 0.0, 0.8333, 0.4639], ["N", 1.0, 0.3333, 0.4639], ["Ga", 0.1667, 0.6667, 0.4231], ["Ga", 0.3333, 1.0, 0.4231], ["Ga", 0.1667, 0.1667, 0.4231], ["Ga", 0.3333, 0.5, 0.4231], ["Ga", 0.5, 0.8333, 0.4231], ["Ga", 0.5, 0.3333, 0.4231], ["Ga", 0.6667, 0.6667, 0.4231], ["Ga", 0.8333, 1.0, 0.4231], ["Ga", 0.6667, 0.1667, 0.4231], ["Ga", 0.8333, 0.5, 0.4231], ["Ga", 0.0, 0.8333, 0.4231], ["Ga", 1.0, 0.3333, 0.4231], ["N", 0.0, 0.5, 0.4097], ["N", 0.1667, 0.8333, 0.4097], ["N", 0.0, 0.0, 0.4097], ["N", 0.1667, 0.3333, 0.4097], ["N", 0.3333, 0.6667, 0.4097], ["N", 0.3333, 0.1667, 0.4097], ["N", 0.5, 0.5, 0.4097], ["N", 0.6667, 0.8333, 0.4097], ["N", 0.5, 0.0, 0.4097], ["N", 0.6667, 0.3333, 0.4097], ["N", 0.8333, 0.6667, 0.4097], ["N", 0.8333, 0.1667, 0.4097], ["Ga", 0.0, 0.5, 0.3689], ["Ga", 0.1667, 0.8333, 0.3689], ["Ga", 0.0, 0.0, 0.3689], ["Ga", 0.1667, 0.3333, 0.3689], ["Ga", 0.3333, 0.6667, 0.3689], ["Ga", 0.3333, 0.1667, 0.3689], ["Ga", 0.5, 0.5, 0.3689], ["Ga", 0.6667, 0.8333, 0.3689], ["Ga", 0.5, 0.0, 0.3689], ["Ga", 0.6667, 0.3333, 0.3689], ["Ga", 0.8333, 0.6667, 0.3689], ["Ga", 0.8333, 0.1667, 0.3689], ["N", 0.1667, 0.6667, 0.3555], ["N", 0.3333, 1.0, 0.3555], ["N", 0.1667, 0.1667, 0.3555], ["N", 0.3333, 0.5, 0.3555], ["N", 0.5, 0.8333, 0.3555], ["N", 0.5, 0.3333, 0.3555], ["N", 0.6667, 0.6667, 0.3555], ["N", 0.8333, 1.0, 0.3555], ["N", 0.6667, 0.1667, 0.3555], ["N", 0.8333, 0.5, 0.3555], ["N", 0.0, 0.8333, 0.3555], ["N", 1.0, 0.3333, 0.3555], ["H", 0.3333, 1.0, 0.3342], ["H", 0.1667, 0.1667, 0.3342], ["H", 0.3333, 0.5, 0.3342], ["H", 0.5, 0.8333, 0.3342], ["H", 0.6667, 0.6667, 0.3342], ["H", 0.6667, 0.1667, 0.3342], ["H", 0.8333, 0.5, 0.3342], ["H", 0.0, 0.8333, 0.3342], ["H", 1.0, 0.3333, 0.3342], ["Ga", 0.0041, 0.5011, 1.0], ["Ga", 0.1596, 0.826, 0.9978], ["Ga", 0.993, 0.9935, 0.0006], ["Ga", 0.1768, 0.3314, 0.002], ["Ga", 0.3286, 0.6556, 0.0008], ["Ga", 0.326, 0.1723, 0.0003], ["Ga", 0.5072, 0.5074, 0.0002], ["Ga", 0.6673, 0.8396, 0.9993], ["Ga", 0.4949, 0.0022, 0.9965], ["Ga", 0.6713, 0.3355, 0.998], ["Ga", 0.8328, 0.6673, 0.005], ["Ga", 0.8334, 0.169, 0.9997], ["N", 0.1674, 0.6657, 0.0133], ["N", 0.3259, 0.0005, 0.0108], ["N", 0.1568, 0.1584, 0.0155], ["N", 0.3387, 0.4953, 0.0156], ["N", 0.4942, 0.8326, 0.011], ["N", 0.5039, 0.3354, 0.0115], ["N", 0.6653, 0.6741, 0.0151], ["N", 0.8324, 0.0044, 0.0139], ["N", 0.6631, 0.1658, 0.0123], ["N", 0.8363, 0.4965, 0.0141], ["N", 0.0026, 0.8337, 0.0145], ["N", 0.0079, 0.3358, 0.0124], ["Ga", 0.1664, 0.6668, 0.054], ["Ga", 0.332, 0.9996, 0.0528], ["Ga", 0.1649, 0.1651, 0.0552], ["Ga", 0.3343, 0.4995, 0.0552], ["Ga", 0.4996, 0.8339, 0.0529], ["Ga", 0.5013, 0.334, 0.0534], ["Ga", 0.6654, 0.668, 0.0549], ["Ga", 0.8334, 0.0007, 0.0542], ["Ga", 0.6656, 0.1663, 0.0532], ["Ga", 0.8335, 0.4983, 0.0545], ["Ga", 0.0018, 0.8346, 0.0546], ["Ga", 0.0011, 0.3336, 0.0538], ["N", 0.0, 0.5, 0.0676], ["N", 0.1667, 0.8333, 0.0676], ["N", 0.0, 0.0, 0.0676], ["N", 0.1667, 0.3333, 0.0676], ["N", 0.3333, 0.6667, 0.0676], ["N", 0.3333, 0.1667, 0.0676], ["N", 0.5, 0.5, 0.0676], ["N", 0.6667, 0.8333, 0.0676], ["N", 0.5, 0.0, 0.0676], ["N", 0.6667, 0.3333, 0.0676], ["N", 0.8333, 0.6667, 0.0676], ["N", 0.8333, 0.1667, 0.0676], ["Ga", 0.0, 0.5, 0.1084], ["Ga", 0.1667, 0.8333, 0.1084], ["Ga", 0.0, 0.0, 0.1084], ["Ga", 0.1667, 0.3333, 0.1084], ["Ga", 0.3333, 0.6667, 0.1084], ["Ga", 0.3333, 0.1667, 0.1084], ["Ga", 0.5, 0.5, 0.1084], ["Ga", 0.6667, 0.8333, 0.1084], ["Ga", 0.5, 0.0, 0.1084], ["Ga", 0.6667, 0.3333, 0.1084], ["Ga", 0.8333, 0.6667, 0.1084], ["Ga", 0.8333, 0.1667, 0.1084], ["N", 0.1667, 0.6667, 0.1218], ["N", 0.3333, 1.0, 0.1218], ["N", 0.1667, 0.1667, 0.1218], ["N", 0.3333, 0.5, 0.1218], ["N", 0.5, 0.8333, 0.1218], ["N", 0.5, 0.3333, 0.1218], ["N", 0.6667, 0.6667, 0.1218], ["N", 0.8333, 1.0, 0.1218], ["N", 0.6667, 0.1667, 0.1218], ["N", 0.8333, 0.5, 0.1218], ["N", 0.0, 0.8333, 0.1218], ["N", 1.0, 0.3333, 0.1218], ["Ga", 0.1667, 0.6667, 0.1627], ["Ga", 0.3333, 1.0, 0.1627], ["Ga", 0.1667, 0.1667, 0.1627], ["Ga", 0.3333, 0.5, 0.1627], ["Ga", 0.5, 0.8333, 0.1627], ["Ga", 0.5, 0.3333, 0.1627], ["Ga", 0.6667, 0.6667, 0.1627], ["Ga", 0.8333, 1.0, 0.1627], ["Ga", 0.6667, 0.1667, 0.1627], ["Ga", 0.8333, 0.5, 0.1627], ["Ga", 0.0, 0.8333, 0.1627], ["Ga", 1.0, 0.3333, 0.1627], ["N", 0.0, 0.5, 0.176], ["N", 0.1667, 0.8333, 0.176], ["N", 0.0, 0.0, 0.176], ["N", 0.1667, 0.3333, 0.176], ["N", 0.3333, 0.6667, 0.176], ["N", 0.3333, 0.1667, 0.176], ["N", 0.5, 0.5, 0.176], ["N", 0.6667, 0.8333, 0.176], ["N", 0.5, 0.0, 0.176], ["N", 0.6667, 0.3333, 0.176], ["N", 0.8333, 0.6667, 0.176], ["N", 0.8333, 0.1667, 0.176], ["Ga", 0.0, 0.5, 0.2169], ["Ga", 0.1667, 0.8333, 0.2169], ["Ga", 0.0, 0.0, 0.2169], ["Ga", 0.1667, 0.3333, 0.2169], ["Ga", 0.3333, 0.6667, 0.2169], ["Ga", 0.3333, 0.1667, 0.2169], ["Ga", 0.5, 0.5, 0.2169], ["Ga", 0.6667, 0.8333, 0.2169], ["Ga", 0.5, 0.0, 0.2169], ["Ga", 0.6667, 0.3333, 0.2169], ["Ga", 0.8333, 0.6667, 0.2169], ["Ga", 0.8333, 0.1667, 0.2169], ["N", 0.1667, 0.6667, 0.2302], ["N", 0.3333, 1.0, 0.2302], ["N", 0.1667, 0.1667, 0.2302], ["N", 0.3333, 0.5, 0.2302], ["N", 0.5, 0.8333, 0.2302], ["N", 0.5, 0.3333, 0.2302], ["N", 0.6667, 0.6667, 0.2302], ["N", 0.8333, 1.0, 0.2302], ["N", 0.6667, 0.1667, 0.2302], ["N", 0.8333, 0.5, 0.2302], ["N", 0.0, 0.8333, 0.2302], ["N", 1.0, 0.3333, 0.2302], ["H", 0.3333, 1.0, 0.2515], ["H", 0.1667, 0.1667, 0.2515], ["H", 0.3333, 0.5, 0.2515], ["H", 0.5, 0.8333, 0.2515], ["H", 0.6667, 0.6667, 0.2515], ["H", 0.6667, 0.1667, 0.2515], ["H", 0.8333, 0.5, 0.2515], ["H", 0.0, 0.8333, 0.2515], ["H", 1.0, 0.3333, 0.2515], ["O", 0.7008, 0.1446, 0.8531], ["O", 0.0421, 0.1837, 0.8733], ["O", 0.2755, 0.5584, 0.9673], ["Zr", 0.2095, 0.1712, 0.7155], ["Zr", 0.6042, 0.8105, 0.9036], ["Si", 0.0092, 0.0802, 0.8995], ["Si", 0.5708, 0.0514, 0.8327], ["O", 0.4756, 0.0251, 0.9594], ["O", 0.0308, 0.5262, 0.7144], ["O", 0.9618, 0.3269, 0.6747], ["Zr", 0.1303, 0.322, 0.7806], ["Si", 0.4847, 0.3015, 0.8955], ["O", 0.6132, 0.7867, 0.6269], ["Si", 0.4181, 0.3242, 0.7785], ["O", 0.2387, 0.8753, 0.6235], ["O", 0.3406, 0.6858, 0.627], ["O", 0.0931, 0.1746, 0.7496], ["Si", 0.2765, 0.7775, 0.6438], ["Si", 0.1673, 0.5758, 0.734], ["O", 0.7683, 0.3188, 0.7082], ["O", 0.8217, 0.3666, 0.7851], ["O", 0.1567, 0.6566, 0.9137], ["O", 0.2487, 0.0121, 0.7185], ["O", 0.6278, 0.1019, 0.8012], ["O", 0.2757, 0.2549, 0.9698], ["Zr", 0.3815, 0.044, 0.7466], ["O", 0.71, 0.3636, 0.9584], ["O", 0.0127, 0.6782, 0.7803], ["O", 0.9877, 0.4936, 0.9584], ["O", 0.3324, 0.4071, 0.7747], ["O", 0.1136, 0.3103, 0.6233], ["O", 0.7535, 0.7719, 0.9243], ["Si", 0.1782, 0.7631, 0.7795], ["O", 0.6883, 0.304, 0.6227], ["Si", 0.7214, 0.5803, 0.8439], ["Si", 0.6681, 0.1556, 0.6327], ["O", 0.3896, 0.2192, 0.9243], ["O", 0.3835, 0.6171, 0.826], ["O", 0.2608, 0.9348, 0.7774], ["O", 0.5179, 0.0515, 0.7101], ["O", 0.9994, 0.3874, 0.8614], ["O", 0.39, 0.864, 0.6679], ["Si", 0.4275, 0.5534, 0.8522], ["Si", 0.3859, 0.553, 0.9459], ["O", 0.7495, 0.8305, 0.7478], ["Si", 0.9052, 0.8855, 0.6847], ["O", 0.8459, 0.3326, 0.9142], ["O", 0.1499, 0.1591, 0.673], ["O", 0.5798, 0.2266, 0.8948], ["Si", 0.7049, 0.6924, 0.728], ["Zr", 0.4666, 0.0439, 0.9191], ["Si", 0.8299, 0.9177, 0.9443], ["O", 0.3307, 0.2144, 0.8037], ["O", 0.1181, 0.4639, 0.7594], ["O", 0.9887, 0.9862, 0.7122], ["O", 0.1229, 0.672, 0.6558], ["O", 0.6968, 0.8966, 0.9622], ["O", 0.2736, 0.4289, 0.8631], ["O", 0.448, 0.6162, 0.6719], ["O", 0.8457, 0.2175, 0.963], ["Zr", 0.2086, 0.0558, 0.6456], ["Zr", 0.878, 0.029, 0.7428], ["O", 0.813, 0.1534, 0.6242], ["O", 0.9095, 0.6149, 0.9225], ["Si", 0.3532, 0.7444, 0.8316], ["O", 0.9139, 0.6587, 0.6238], ["O", 0.5132, 0.5408, 0.9617], ["O", 0.7516, 0.4611, 0.857], ["Zr", 0.2884, 0.1127, 0.8387], ["O", 0.7775, 0.0844, 0.7166], ["Si", 0.7469, 0.2034, 0.7797], ["Zr", 0.9904, 0.1844, 0.6522], ["Zr", 0.7987, 0.5363, 0.7786], ["Si", 0.2739, 0.2594, 0.9359], ["O", 0.328, 0.3745, 0.705], ["O", 0.7724, 0.7474, 0.697], ["O", 0.5783, 0.9709, 0.9037], ["O", 0.8004, 0.6527, 0.969], ["O", 0.5383, 0.6107, 0.723], ["O", 0.6356, 0.1216, 0.6658], ["Si", 0.9713, 0.6696, 0.6552], ["Zr", 0.7226, 0.5749, 0.9344], ["O", 0.336, 0.1876, 0.6202], ["O", 0.8605, 0.0247, 0.9168], ["O", 0.5076, 0.8838, 0.833], ["O", 0.4556, 0.5143, 0.6232], ["O", 0.2919, 0.5874, 0.7148], ["O", 0.8681, 0.981, 0.6657], ["Si", 0.1978, 0.7596, 0.8864], ["O", 0.8648, 0.1569, 0.7738], ["O", 0.5756, 0.4627, 0.9037], ["O", 0.2532, 0.737, 0.8064], ["O", 0.3068, 0.4136, 0.9266], ["O", 0.5507, 0.5183, 0.8444], ["O", 0.0006, 0.8233, 0.6687], ["O", 0.229, 0.7288, 0.7491], ["O", 0.4546, 0.6951, 0.9285], ["Si", 0.915, 0.425, 0.6916], ["O", 0.6405, 0.1609, 0.7517], ["O", 0.5816, 0.4011, 0.7815], ["O", 0.3712, 0.245, 0.8706], ["O", 0.0371, 0.0233, 0.6233], ["O", 0.4347, 0.0665, 0.8384], ["O", 0.3781, 0.2222, 0.7498], ["O", 0.7635, 0.6008, 0.742], ["Si", 0.6869, 0.1601, 0.7189], ["O", 0.0034, 0.9383, 0.8899], ["Zr", 0.8013, 0.3266, 0.8732], ["Si", 0.1062, 0.3305, 0.855], ["Si", 0.4018, 0.5425, 0.7033], ["O", 0.5096, 0.6821, 0.8738], ["O", 0.1021, 0.2929, 0.8219], ["Si", 0.0505, 0.6448, 0.9387], ["O", 0.2772, 0.7252, 0.8618], ["O", 0.8206, 0.732, 0.8601], ["O", 0.1243, 0.7697, 0.9609], ["O", 0.8781, 0.5282, 0.6732], ["O", 0.3754, 0.0915, 0.6699], ["O", 0.0554, 0.7404, 0.8727], ["O", 0.1269, 0.1532, 0.9228], ["O", 0.5322, 0.022, 0.6198], ["Si", 0.4732, 0.0295, 0.6763], ["Si", 0.4768, 0.6507, 0.6392], ["O", 0.7754, 0.6188, 0.8125], ["Si", 0.99, 0.8372, 0.864], ["Si", 0.8405, 0.3419, 0.9471], ["O", 0.0919, 0.946, 0.8402], ["O", 0.9655, 0.9625, 0.9628], ["O", 0.2934, 0.918, 0.8981]]}, "definitions": "The barrier for holes is the channel's valence edge less the insulator's, and that for electrons is the insulator's conduction edge less the channel's. By our own rule, the glass's valence edge passes over one filled level for every 20 anions, which in oxides usually puts it 0.2 to 0.7 eV under the highest, and with nitrogen can put it further. Its conduction edge passes over up to as many empty levels that are spread over fewer than ten atoms.", "run_times": ["r²SCAN and HSE06 on the channel's crystal (4 atoms): 11 s on 16 vCPUs (Intel Xeon).", "melt, quench and vibrations of the glass with PET-MAD, 6 runs (111 atoms): 1,100 to 2,789 s each on 4 vCPUs (AMD EPYC, Intel Xeon).", "r²SCAN relaxation of the glass in the DFT code, 6 runs (111 atoms): 137 to 367 s each on 16 vCPUs (AMD EPYC, Intel Xeon).", "levels of the glass in the DFT code, once with HSE06 and twice with dielectric-dependent PBE0, 6 runs (111 atoms): 236 to 490 s each on 16 vCPUs (AMD EPYC, Intel Xeon).", "melt and quench of the insulator on the channel with PET-MAD, 10 runs (297 atoms): 1,369 to 2,384 s each on 16 vCPUs (AMD EPYC, Intel Xeon).", "r²SCAN relaxation of the stack in the DFT code, 10 runs (387 atoms): 359 to 660 s each on 16 vCPUs (AMD EPYC, Intel Xeon)."]}